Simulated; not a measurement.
{"material": "amorphous SiO₂/largely crystalline HfO₂ with an oxide layer of 50% Sc and 50% Zr", "family": "dipole layers between amorphous silica and largely crystalline hafnia", "design": {"dopant": "Sc", "codopant": "Zr", "share": 50}, "added_cations_1e14_per_cm2": {"Sc": 3.63, "Zr": 3.63}, "method": "Learned potentials made this structure. NEP89 quenched the two films, and PET-MAD relaxed them, and then, with every mass set to 25 u, melted the middle of the stack at 5000 K, held it at 3200 K for 4.5 ps, cooled it to 1400 K in 9 ps and then to 100 K, and relaxed it. r²SCAN at 500 eV (PAW, Γ point, dipole correction) then relaxed it for up to 12 steps, towards 0.12 eV/Å. Atoms tagged 0 stayed where the potentials put them, and those tagged 2 moved as one body. The undoped stacks' and crystalline oxides' values were calculated beforehand in the DFT code, with the same PAW files. A threshold shift is the vacuum step of a blank, which is the same stack with a layer of HfO₂, less this stack's.", "check_against_measurements": "This method missed its check: for six elements, differences between mean shifts were 0.32 V off, where 0.25 was allowed and predicting no change gives 0.44. That supports a large change's direction, and not its size. The other quantities are unchecked. Measured with Sc alone, in other stacks: −0.05 V for a whole film of its oxide, with fixed charge taken out (Adachi et al., ECS Transactions 11(4), 157, 2007). No measured shift was compared for Zr.", "limits": "There is no silicon channel, gate metal or fixed charge, and the layer was put at the interface by hand. The potentials have no explicit long-range electrostatics. PET-MAD's energies favour large dipoles more than r²SCAN's do, so it probably exaggerates differences between layers. The slab's free faces can set its gap. The melt's height is fixed by an assumed volume for each oxide, which the added thickness mostly repeats.", "note": "This is one small glass. Its step scatters from glass to glass by 0.6 to 1.2 V, depending on the layer, so only the mean of many is a prediction. A state's shares are as the DFT code divides it among the atoms, and another division would give other shares.", "zero_of_the_shifts": "The blank only adds HfO₂ to HfO₂, which should shift nothing, yet its vacuum step lies 0.26 ± 0.05 V from that of the stack with no layer, for an unknown cause. So the zero of these shifts is unsure by about that much, and those from the blank were mostly more negative than the measured ones. This layer's mean shift is negative from the blank and positive from the stack with no layer, so the calculation doesn't show which way it moves a threshold.", "threshold_shift_of_all_cells_V": {"mean": -0.01, "standard_error": 0.059, "cells": 127, "mean_from_the_stack_with_no_layer": 0.251}, "r2SCAN": {"vacuum_step_hafnia_less_silica_eV": -1.409, "slab_gap_eV": 4.209, "highest_filled_state_shares": {"Si": 0.0, "O": 0.94, "Hf": 0.05, "Sc": 0.0, "Zr": 0.0}, "lowest_empty_state_shares": {"Si": 0.01, "O": 0.27, "Hf": 0.05, "Sc": 0.27, "Zr": 0.39}, "threshold_shift_V": -0.131, "largest_force_left_eV_per_angstrom": 0.09, "dopants": {"Sc": {"effective_coordination_number": 4.33, "oxygen_bond_angstrom": 2.047, "share_of_its_oxygens_on_Si": 0.53, "share_of_its_oxygens_on_Hf": 0.53}, "Zr": {"effective_coordination_number": 4.52, "oxygen_bond_angstrom": 2.034, "share_of_its_oxygens_on_Si": 0.63, "share_of_its_oxygens_on_Hf": 0.47}}, "Si_O_Si_bridges": 36, "oxygens_on_one_Si": 24, "O_O_bonds": 0}, "structure_from_the_learned_potentials": {"cell_angstrom": [10.5, 10.5, 30.0], "elements": "Si O Si O O O O Si Si Si O Si Si O O O O O Si O O O Si Si O O Si O O Si Si O Si O O O O O Si O O Si O O O O O Si Si O O O O Si Si O O O O O O Si Si O O O O Si O Si O O O Hf Hf O Hf Hf O Hf Hf O O O O O O O O O Hf Hf Hf O O O O O O O Hf Hf Hf Hf O O O O Hf O O O Hf O O Hf O O O O O Hf O O O O O Hf O O O O Hf O Hf Hf Hf Hf O O O O O Hf O Sc O O O O O Zr Sc O O O Zr O Sc Zr O Zr O O Sc O", "tags": "1111100100001101100111010101011000010011100001010010110000011100101110112221112112112111112221111212111212121111121222121121221211121111121112211111111111111111111111", "positions_angstrom": [[6.42, 6.91, 10.032], [3.542, 5.241, 16.545], [2.629, 6.368, 11.987], [2.154, 2.713, 15.475], [7.368, 0.701, 10.263], [4.228, 0.771, 6.401], [3.615, 0.023, 8.756], [10.293, 6.321, 10.535], [8.544, 1.323, 6.517], [1.654, 8.799, 7.021], [7.317, 7.693, 6.498], [6.32, 3.353, 6.553], [5.599, 2.265, 16.474], [6.863, 3.191, 10.528], [10.498, 6.438, 8.942], [5.464, 1.153, 15.31], [9.461, 5.009, 10.854], [3.289, 8.769, 6.852], [4.272, 9.977, 7.371], [6.951, 8.283, 10.735], [9.32, 2.244, 11.414], [0.52, 9.783, 12.532], [1.027, 1.058, 6.233], [5.638, 3.235, 9.46], [3.034, 5.487, 8.418], [4.295, 2.672, 10.204], [7.544, 6.204, 7.141], [9.862, 7.762, 11.134], [8.376, 9.32, 8.382], [3.736, 2.65, 11.73], [7.741, 2.012, 11.166], [3.107, 3.1, 7.527], [0.102, 6.146, 7.363], [7.594, 2.522, 5.969], [7.888, 10.376, 6.101], [8.696, 6.375, 15.216], [9.104, 5.886, 6.834], [1.35, 9.315, 8.563], [2.102, 5.503, 17.14], [9.764, 10.27, 10.254], [1.169, 5.925, 11.404], [2.081, 4.222, 8.063], [1.308, 1.248, 7.838], [0.946, 4.78, 7.055], [2.177, 1.953, 5.454], [2.293, 3.205, 12.198], [8.712, 1.345, 8.162], [7.07, 8.763, 12.281], [7.343, 9.203, 7.101], [6.665, 4.953, 6.561], [1.108, 5.53, 15.809], [1.139, 9.95, 5.974], [7.282, 1.661, 12.692], [4.137, 5.787, 9.503], [8.544, 0.18, 9.286], [5.803, 9.532, 7.493], [6.145, 2.661, 8.032], [0.892, 7.412, 6.713], [7.179, 6.339, 8.72], [4.901, 3.24, 12.768], [1.345, 3.711, 9.417], [7.343, 7.234, 14.852], [2.012, 0.276, 8.949], [4.918, 3.121, 5.716], [3.668, 5.536, 11.04], [10.025, 1.533, 5.872], [1.872, 0.58, 10.513], [9.827, 9.316, 11.56], [5.293, 4.744, 9.136], [3.613, 2.255, 6.227], [4.889, 7.219, 9.495], [8.478, 9.564, 12.449], [2.088, 9.625, 22.697], [9.094, 7.954, 23.827], [0.355, 5.517, 22.219], [2.411, 1.699, 19.536], [9.008, 2.641, 21.603], [6.845, 9.265, 17.561], [9.104, 4.528, 22.724], [5.415, 5.579, 17.086], [5.673, 7.265, 19.871], [7.345, 6.709, 23.955], [8.176, 2.333, 15.09], [5.606, 7.438, 17.778], [5.592, 1.562, 23.401], [5.369, 10.494, 17.752], [7.571, 8.467, 19.268], [7.445, 6.133, 20.292], [1.855, 6.865, 17.974], [2.22, 0.284, 17.154], [3.835, 0.226, 23.234], [7.336, 0.226, 23.246], [5.592, 7.962, 23.82], [6.143, 6.122, 15.067], [3.822, 3.646, 21.214], [8.845, 3.138, 19.425], [5.14, 9.154, 20.047], [3.847, 9.148, 24.537], [2.572, 9.513, 19.605], [9.095, 1.558, 23.417], [4.347, 0.32, 19.43], [2.311, 2.296, 17.449], [1.374, 10.281, 15.442], [3.855, 5.521, 22.217], [3.739, 6.556, 20.259], [2.094, 1.562, 23.399], [7.555, 4.385, 13.511], [2.083, 7.055, 22.02], [6.853, 3.544, 19.033], [3.931, 1.06, 21.432], [7.448, 1.25, 21.512], [7.326, 4.907, 17.437], [2.144, 2.628, 21.588], [5.605, 4.534, 22.714], [8.481, 10.374, 17.422], [0.334, 0.224, 23.244], [5.585, 7.054, 22.015], [3.844, 6.707, 23.958], [10.28, 0.97, 15.161], [0.34, 9.144, 24.546], [5.869, 9.684, 12.827], [0.915, 0.201, 19.43], [7.334, 9.147, 24.546], [2.736, 10.173, 14.043], [2.104, 4.532, 22.716], [0.345, 6.703, 23.964], [7.231, 3.688, 21.148], [7.36, 5.518, 22.217], [0.382, 3.544, 21.134], [5.392, 4.976, 18.996], [7.164, 7.441, 13.244], [5.594, 9.627, 22.685], [5.536, 1.04, 13.392], [0.13, 8.792, 19.725], [9.102, 1.61, 16.816], [9.118, 7.399, 19.879], [5.546, 2.6, 21.71], [2.091, 7.957, 23.826], [0.024, 3.581, 13.463], [0.389, 6.104, 20.268], [0.326, 0.948, 21.238], [9.097, 7.051, 22.019], [9.088, 9.621, 22.7], [1.996, 7.546, 19.91], [5.78, 3.732, 15.727], [0.375, 3.633, 11.106], [1.613, 4.215, 18.056], [7.215, 8.552, 15.705], [6.342, 5.872, 11.283], [2.88, 5.709, 13.444], [3.916, 1.058, 12.156], [2.486, 9.912, 12.104], [10.112, 4.436, 18.621], [4.282, 2.403, 17.413], [0.236, 1.568, 18.061], [9.528, 6.412, 18.152], [7.927, 4.298, 15.593], [5.618, 2.061, 19.727], [9.342, 1.953, 13.583], [5.922, 5.089, 13.024], [6.994, 2.234, 17.389], [1.74, 4.129, 14.206], [0.506, 8.617, 15.776], [2.843, 7.961, 11.863], [10.269, 6.98, 16.365], [9.546, 3.731, 16.782]]}, "structure_after_r2SCAN": {"cell_angstrom": [10.5, 10.5, 30.0], "elements": "Si O Si O O O O Si Si Si O Si Si O O O O O Si O O O Si Si O O Si O O Si Si O Si O O O O O Si O O Si O O O O O Si Si O O O O Si Si O O O O O O Si Si O O O O Si O Si O O O Hf Hf O Hf Hf O Hf Hf O O O O O O O O O Hf Hf Hf O O O O O O O Hf Hf Hf Hf O O O O Hf O O O Hf O O Hf O O O O O Hf O O O O O Hf O O O O Hf O Hf Hf Hf Hf O O O O O Hf O Sc O O O O O Zr Sc O O O Zr O Sc Zr O Zr O O Sc O", "tags": "1111100100001101100111010101011000010011100001010010110000011100101110112221112112112111112221111212111212121111121222121121221211121111121112211111111111111111111111", "positions_angstrom": [[6.419, 6.929, 10.022], [3.471, 5.225, 16.422], [2.631, 6.366, 11.97], [2.092, 2.679, 15.419], [7.362, 0.704, 10.254], [4.228, 0.771, 6.401], [3.615, 0.023, 8.756], [10.29, 6.325, 10.534], [8.544, 1.323, 6.517], [1.654, 8.799, 7.021], [7.317, 7.693, 6.498], [6.32, 3.353, 6.553], [5.55, 2.268, 16.417], [6.861, 3.202, 10.518], [10.498, 6.438, 8.942], [5.446, 1.151, 15.26], [9.459, 5.013, 10.849], [3.289, 8.769, 6.852], [4.272, 9.977, 7.371], [6.943, 8.311, 10.708], [9.318, 2.241, 11.389], [0.522, 9.769, 12.528], [1.027, 1.058, 6.233], [5.636, 3.242, 9.452], [3.034, 5.487, 8.418], [4.293, 2.675, 10.192], [7.544, 6.204, 7.141], [9.848, 7.761, 11.133], [8.376, 9.32, 8.382], [3.718, 2.654, 11.71], [7.739, 2.022, 11.148], [3.107, 3.1, 7.527], [0.102, 6.146, 7.363], [7.594, 2.522, 5.969], [7.888, 10.376, 6.101], [8.64, 6.381, 15.18], [9.104, 5.886, 6.834], [1.35, 9.315, 8.563], [2.049, 5.49, 17.058], [9.766, 10.27, 10.251], [1.166, 5.932, 11.4], [2.081, 4.222, 8.063], [1.308, 1.248, 7.838], [0.946, 4.78, 7.055], [2.177, 1.953, 5.454], [2.283, 3.218, 12.174], [8.712, 1.345, 8.162], [7.053, 8.8, 12.251], [7.343, 9.203, 7.101], [6.665, 4.953, 6.561], [1.032, 5.506, 15.748], [1.139, 9.95, 5.974], [7.283, 1.675, 12.674], [4.146, 5.791, 9.488], [8.544, 0.18, 9.286], [5.803, 9.532, 7.493], [6.145, 2.661, 8.032], [0.892, 7.412, 6.713], [7.179, 6.339, 8.72], [4.892, 3.235, 12.742], [1.351, 3.709, 9.411], [7.3, 7.256, 14.823], [2.012, 0.276, 8.949], [4.918, 3.121, 5.716], [3.67, 5.537, 11.023], [10.025, 1.533, 5.872], [1.863, 0.583, 10.51], [9.823, 9.314, 11.554], [5.295, 4.748, 9.118], [3.613, 2.255, 6.227], [4.889, 7.227, 9.473], [8.471, 9.576, 12.435], [2.03, 9.562, 22.607], [9.036, 7.89, 23.737], [0.296, 5.454, 22.129], [2.364, 1.654, 19.459], [8.951, 2.576, 21.509], [6.777, 9.266, 17.542], [9.045, 4.464, 22.634], [5.341, 5.576, 17.012], [5.623, 7.232, 19.793], [7.286, 6.645, 23.865], [8.148, 2.345, 15.045], [5.54, 7.428, 17.709], [5.534, 1.498, 23.312], [5.317, 10.514, 17.669], [7.514, 8.414, 19.226], [7.39, 6.048, 20.192], [1.8, 6.847, 17.892], [2.114, 0.266, 17.135], [3.777, 0.162, 23.144], [7.278, 0.162, 23.156], [5.533, 7.898, 23.731], [6.089, 6.152, 15.023], [3.76, 3.587, 21.136], [8.777, 3.098, 19.352], [5.104, 9.134, 19.93], [3.788, 9.084, 24.447], [2.513, 9.465, 19.53], [9.036, 1.494, 23.327], [4.282, 0.302, 19.34], [2.251, 2.295, 17.395], [1.33, 10.266, 15.394], [3.796, 5.457, 22.127], [3.683, 6.54, 20.175], [2.035, 1.498, 23.309], [7.515, 4.416, 13.479], [2.025, 6.991, 21.93], [6.786, 3.555, 18.975], [3.876, 1.004, 21.349], [7.39, 1.179, 21.419], [7.248, 4.918, 17.383], [2.083, 2.559, 21.499], [5.546, 4.471, 22.624], [8.416, 10.39, 17.44], [0.275, 0.16, 23.154], [5.526, 6.99, 21.925], [3.786, 6.643, 23.868], [10.23, 0.95, 15.14], [0.282, 9.08, 24.456], [5.847, 9.724, 12.769], [0.859, 0.146, 19.314], [7.275, 9.083, 24.456], [2.734, 10.154, 14.036], [2.045, 4.468, 22.626], [0.286, 6.639, 23.874], [7.172, 3.624, 21.084], [7.301, 5.454, 22.127], [0.324, 3.493, 21.037], [5.286, 4.944, 18.903], [7.129, 7.48, 13.219], [5.535, 9.563, 22.595], [5.525, 1.079, 13.353], [0.065, 8.749, 19.637], [9.045, 1.608, 16.782], [9.066, 7.349, 19.806], [5.485, 2.54, 21.629], [2.032, 7.894, 23.736], [0.01, 3.573, 13.437], [0.336, 6.052, 20.184], [0.29, 0.886, 21.148], [9.039, 6.987, 21.929], [9.03, 9.558, 22.61], [1.939, 7.51, 19.835], [5.73, 3.735, 15.669], [0.365, 3.63, 11.089], [1.583, 4.206, 17.986], [7.192, 8.571, 15.689], [6.333, 5.891, 11.263], [2.893, 5.703, 13.423], [3.881, 1.072, 12.152], [2.488, 9.906, 12.099], [10.083, 4.385, 18.586], [4.218, 2.397, 17.337], [0.18, 1.602, 18.014], [9.471, 6.363, 18.088], [7.885, 4.302, 15.559], [5.559, 2.038, 19.644], [9.327, 1.945, 13.558], [5.882, 5.118, 12.999], [6.943, 2.258, 17.327], [1.72, 4.131, 14.173], [0.463, 8.616, 15.766], [2.851, 7.958, 11.845], [10.219, 6.968, 16.325], [9.49, 3.735, 16.747]]}, "run_times": ["melt and quench of 2 cells with the learned potential PET-MAD, 64 runs (166 atoms): 2,042 to 5,586 s each on 4 vCPUs (AMD EPYC, Intel Xeon).", "r²SCAN relaxation, 128 runs (166 atoms): 121 to 901 s each on 16 vCPUs (AMD EPYC, Intel Xeon).", "HSE06 single point, 4 runs (166 atoms): 577 to 1,641 s each on 16 vCPUs (AMD EPYC, Intel Xeon)."]}